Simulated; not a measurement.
{"formula": "C10H6N2S3", "space_group": "P2_1", "property": "spin–orbit splittings at the band edges", "method": {"name": "r²SCAN with spin–orbit coupling", "program": "dft", "known_error": "In our tests on 11 semiconductors with no atom heavier than tellurium, r²SCAN's split-off energies were typically 5% under the measured ones (in Carrier and Wei, arXiv:cond-mat/0403409), while its gaps are usually too narrow, and its spin splittings have had only one test against measurement (Sakano et al., arXiv:1205.3005)."}, "notes": ["The bands, and so the gap, were made self-consistent with spin–orbit coupling, with no atom moved.", "Coordinates of k are in the reciprocal axes of the conventional cell.", "The remaining notes are on the crystal's structure and ground state.", "In a crystal of molecules, the gap in r²SCAN+rVV10 was typically 35 to 45% narrower than by G₀W₀ in our tests."], "structure": {"cell": {"a": 3.75, "b": 10.599, "c": 12.545, "beta": 98.39}, "sites": [["C", "2a", 0.0092, 0, 0.4769], ["C", "2a", 0.0634, 0.1034, 0.3212], ["C", "2a", 0.0916, 0.8843, 0.4355], ["C", "2a", 0.1284, 0.7346, 0.1756], ["C", "2a", 0.1445, 0.9928, 0.2706], ["C", "2a", 0.1592, 0.8812, 0.3292], ["C", "2a", 0.2273, 0.6114, 0.1637], ["C", "2a", 0.3938, 0.3777, 0.135], ["C", "2a", 0.4042, 0.6651, 0.3382], ["C", "2a", 0.4036, 0.568, 0.2656], ["H", "2a", 0.0244, 0.2981, 0.8804], ["H", "2a", 0.0926, 0.7991, 0.4839], ["H", "2a", 0.0526, 0.5054, 0.4412], ["H", "2a", 0.0552, 0.1916, 0.277], ["H", "2a", 0.2037, 0.9958, 0.1887], ["H", "2a", 0.5139, 0.6728, 0.4222], ["N", "2a", 0.0049, 0.6089, 0.5774], ["N", "2a", 0.2364, 0.7659, 0.2821], ["S", "2a", 0.1818, 0.5023, 0.0606], ["S", "2a", 0.4467, 0.2377, 0.083], ["S", "2a", 0.4482, 0.9135, 0.7305]], "relaxed_in": "r²SCAN+rVV10", "starting_structure": "a measured one from the Crystallography Open Database"}, "values": {"r²SCAN_gap_without_the_coupling_eV": 2.02, "r²SCAN_gap_with_the_coupling_eV": 2.01, "valence_top_at": "zone-boundary point k = (0, 0, 0.5)", "conduction_bottom_at": "near k = (0.49, 0, −0.29)", "valence_spin_splitting_meV": 0, "valence_spin_splitting_coefficient_α_eV_Å": "under 0.05", "conduction_spin_splitting_meV": 2}, "ground_state": {"method": "r²SCAN+rVV10", "program": "dft", "energy_above_hull_meV_per_atom": 274, "magnetic_order": "none"}, "notes_on_the_results": {"notes": ["Without the coupling, neither edge is a threefold level that lies clear of the other bands, so no split-off energy is given.", "Spins at the valence edge: the band's two branches lie within 1 meV of each other. Near the zone-boundary point k = (0, 0, 0.5) they have no splitting that is linear in k, or one with a coefficient under 0.05 eV Å. The fit gives about 0.010, which is too small to be resolved here.", "Spins at the conduction edge: the band's two branches lie 2.0 meV apart. The edge lies 0.105 Å⁻¹ from the zone-boundary point k = (0.5, 0, −0.5), where time reversal makes them meet, and 3.4 meV lower than the band there. That is more than the splitting, so the edge has been moved by something else, and no linear coefficient describes it.", "The remaining notes are on the crystal's structure and ground state.", "Its volume ends 5% smaller than in the measured structure from which it began. The calculation leaves out thermal and zero-point expansion."]}, "run_times": {"this_property": ["r²SCAN single point (42 atoms, 24 k-points): 26 s on 4 vCPUs (AMD EPYC).", "r²SCAN single point (42 atoms, 90 k-points): 12 s on 16 vCPUs (AMD EPYC).", "r²SCAN single point with band energies, 3 runs (42 atoms, 24 k-points): from 11 s (bands at 16 k-points) to 46 s (bands at 62 k-points) on 16 vCPUs, summing to 71 s.", "r²SCAN+SOC single point with band energies (42 atoms, 24 k-points, with a search for the band edges over many further k-points): 96 s on 16 vCPUs (AMD EPYC).", "Together these used 49 vCPU-minutes."]}}